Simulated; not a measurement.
{"film": "amorphous Al₃O₃N", "guest": "Mg", "method": "Plane-wave PAW DFT in our DFT code, at Γ, in fixed periodic cells with one added atom of the guest. Many starts were proposed by a learned potential, and r²SCAN found every structure here, with a cutoff of 330 eV, coarse grids and a held total spin. Energies are single points at those structures, with a free spin and the program's search for lower electronic states, in r²SCAN, r²SCAN+rVV10 and PBEsol at 570 eV, and in HSE06 and DD-PBE0 at 510 eV. (The cutoffs are smooth, and the program's warnings quote their upper ends, 10% higher.) Another method may prefer another site, spin or path than r²SCAN's. DD-PBE0 is PBE0 with 1/ε∞ of exact exchange, here 0.31. A full shell with a wide gap was tested for a magnetic state only in r²SCAN. There is no spin–orbit coupling, and no thermal or zero-point term. A cell's highest filled and lowest empty Kohn–Sham levels are given where they lie at the guest, shifted for its images, which can put them outside the gap.", "cells": "The film is modelled by 6 periodic cells, with no surface, which were chosen from 12 for a low energy and a wide gap. First the learned potential PET-MAD-S 1.6 quenched them from the melt at a median rate of about 60 K/ps, with springs to keep hot anions from pairing. r²SCAN, in an earlier build of our DFT code, then aged each by keeping whichever of over 100 local disturbances lowered it, and r²SCAN+rVV10 relaxed it to zero stress. This record uses 2 of them.", "check_against_measurements": "We found no measured energy of solution or charge level to check these against. Ten ions' bonds in silica, two silicate glasses and As₂Se₃ were a mean of 3.7% from those in X-ray absorption, and mostly too long, which missed our mark of 3%. The measured ions have compensating charges nearby, which these lack, and six are in a glass of another composition.", "known_errors": "Cells scatter by a median 0.14 eV, and in 10 trials another seed's first search moved the stablest energy by a mean of 0.15 eV (each about 6% of a typical one), and at worst by 0.65 eV. In cells four times as large, 9 energies at charge +1 moved by a mean of 0.02 eV (about 1%), 16 at +2 by 0.10 eV (2%), and 10 at higher charges by 0.25 eV (5%), and at worst by 0.53 eV. About a tenth of charged sites have a potential that is centred away from the guest, and can be further off. VASP's r²SCAN, at the same structures, differed from 21 energies of solution by a mean of 0.04 eV (1.5%). A search twice as hard found a site over 0.1 eV lower for 16 of 81 charges, and ended that much higher for 3. Real films have rarer and deeper sites, and other defects, than a few small cells do, and their density may differ.", "film_alone": {"atoms_in_a_cell": {"Al": 48, "N": 16, "O": 48}, "density_g_per_cm3": 3.19, "r²SCAN_permittivity_at_Γ_as_a_median_of_three_cells": {"static": 8.93, "optical": 3.19}, "gap_at_Γ_eV": {"r²SCAN": 3.8, "r²SCAN+rVV10": 3.74, "PBEsol": 3.14, "HSE06": 4.7, "DD-PBE0": 5.99}}, "definitions": "An energy of solution is that of moving one atom from its own crystal (hcp Mg, relaxed in each semilocal method on a dense mesh), or from the vacuum, to the lowest site found in a cell. Any electrons go to or from the middle of that method's gap. A real contact sets another Fermi level, and each eV higher adds the charge × 1 eV, so a negative energy needn't mean that the metal dissolves. A charge is the whole cell's, and needn't be the guest's oxidation state. Its images are corrected by Kumagai and Oba's scheme. Charges from 0 to +2 were tried. A learned potential relaxed over 100 starts in a cell, in its voids and its bonds, and at each charge r²SCAN relaxed the lowest few and some others. The guest replaces no atom, so a slow reaction with the film could end lower. A charge has values only if r²SCAN leaves no loose electron, hole or spin in the film in at least half of the cells, though the film's own bonds may take up or give a pair of electrons. A level under 0 or over the gap lies in a band. Two of the film's atoms count as bonded up to 0.33 Å over their covalent radii's sum, unless both are Si, Ge, B or P and they share two or more N, O or C neighbours. A bond is listed as broken or made only if their distance also changes by over 0.5 Å, and a metal's contacts with metals, Si or Ge aren't listed.", "stablest_charge_at_mid-gap": {"r²SCAN": "+2", "r²SCAN+rVV10": "+2", "PBEsol": "+2", "HSE06": "+2", "DD-PBE0": "+2"}, "its_mean_energy_of_solution_eV": {"from_its_crystal": {"r²SCAN": -1.21, "r²SCAN+rVV10": -1.39, "PBEsol": -1.41}, "from_the_free_atom": {"r²SCAN": -2.92, "r²SCAN+rVV10": -3.2, "PBEsol": -3.13, "HSE06": -3.1, "DD-PBE0": -3.33}}, "methods_agree_on": {"the_sign_from_its_crystal": true, "the_sign_from_the_free_atom": true}, "by_charge": {"+2": {"mean_from_its_crystal_eV": {"r²SCAN": -1.21, "r²SCAN+rVV10": -1.39, "PBEsol": -1.41}, "mean_from_the_free_atom_eV": {"r²SCAN": -2.92, "r²SCAN+rVV10": -3.2, "PBEsol": -3.13, "HSE06": -3.1, "DD-PBE0": -3.33}, "r²SCAN_lowest_sites": {"cell 1": {"from_its_crystal_eV": -0.76, "charge_correction_in_that_eV": 0.85, "film's_bonds_changed": {"broken": {"Al–O": 1}}, "neighbours_Å": "O 1.88, O 1.99, N 2.04, O 2.05", "guest's_Bader_charge_e": 1.74, "cell's_moment_μB": 0, "atoms_within_3.6_Å_of_the_guest_xyz": "O -0.35 -0.95 -1.59; O -1.30 0.72 1.32; N 1.38 1.44 0.41; O 0.14 -1.47 1.42; Al -1.68 -1.14 1.69; Al 0.12 1.72 2.17; Al 2.32 1.14 -1.29; Al -1.90 -1.84 -1.61; N -2.65 -1.62 0.10; O 2.29 -0.41 -2.12; Al 0.91 -1.24 -2.78; Al 1.55 -1.20 2.74; Al 0.84 -3.10 1.06; Al 1.23 3.17 -0.38; O 0.47 0.37 3.38; Al -2.90 1.60 1.30; Al 2.74 1.63 1.66"}, "cell 2": {"from_its_crystal_eV": -1.66, "charge_correction_in_that_eV": 0.81, "film's_bonds_changed": {"broken": {"Al–O": 4}, "made": {"Al–O": 3}}, "neighbours_Å": "O 1.95, O 1.98, O 2.04, O 2.21, N 2.33", "guest's_Bader_charge_e": 1.75, "cell's_moment_μB": 0, "atoms_within_3.6_Å_of_the_guest_xyz": "O -1.86 -0.20 0.56; O 1.31 -0.23 1.46; O 1.04 0.85 -1.54; O -0.76 2.08 0.01; N 0.07 -2.33 0.10; Al -0.18 2.07 -1.68; Al -1.61 -1.89 1.15; Al 1.05 -1.98 1.69; Al 1.17 1.20 2.44; O -0.61 -1.52 2.63; Al 1.32 -2.49 -1.34; O -2.09 -1.07 -2.10; O 2.71 -1.32 -1.25; Al -3.23 -0.63 -0.54; Al 2.60 0.24 -2.12; O -1.27 1.56 -2.91; O -0.37 1.31 3.30"}}}}, "charges_with_no_value": {"0": "In r²SCAN an electron lies in the film, away from the guest, in most or all of the cells.", "+1": "In r²SCAN an electron lies in the film, away from the guest, in most or all of the cells."}, "notes_on_the_results": {"doubts": ["At charge +2 in cell 1, a site that was lower only by the film's own settling was passed over."]}, "run_times": ["the guest's starting places, by geometry alone, 2 runs: 12 to 17 s each on 4 vCPUs (Intel Xeon).", "relaxations with a learned potential, and not DFT, 12 runs (113 atoms): 6 to 21 s each on one shared H100.", "relaxations at each charge, in r²SCAN at the searches' cutoff, in our DFT code, 2 runs (113 atoms): 352 to 544 s each on 8 vCPUs (AMD EPYC 9755).", "single points in r²SCAN, then r²SCAN+rVV10, then PBEsol, with the search for lower states, in our DFT code, 4 runs (112 to 113 atoms): 37 to 73 s each on 8 vCPUs (AMD EPYC, AMD EPYC 9755).", "single points in HSE06, then DD-PBE0, with the search for lower states, in our DFT code, 2 runs (112 atoms): 12 to 13 s each on one H200.", "relaxations at each charge, in r²SCAN at the searches' cutoff, in our DFT code, 2 runs: 6 to 7 s each on 4 vCPUs (Intel Xeon).", "relaxations of the film with the guest taken out, in r²SCAN at the searches' cutoff, in our DFT code, 3 runs (112 atoms): 44 to 137 s each on 4 vCPUs (AMD EPYC 9755, Intel Xeon).", "single points in r²SCAN, with the search for lower states, in our DFT code, 2 runs (112 atoms): 40 to 41 s each on 8 vCPUs (AMD EPYC).", "single points in HSE06, then DD-PBE0, with the search for lower states, in our DFT code, 2 runs (113 atoms): 15 to 19 s each on one H100.", "the free atom in r²SCAN, in our DFT code (1 atoms): 39 s on 8 vCPUs (AMD EPYC).", "the free atom in r²SCAN+rVV10, in our DFT code (1 atoms): 51 s on 8 vCPUs (AMD EPYC).", "the free atom in PBEsol, in our DFT code (1 atoms): 7 s on 8 vCPUs (AMD EPYC).", "the free atom in HSE06, in our DFT code (1 atoms): 27 s on 8 vCPUs (AMD EPYC).", "the free atom in DD-PBE0, in our DFT code (1 atoms): 41 s on 8 vCPUs (Intel Xeon).", "the guest's own crystal, relaxed in r²SCAN, in our DFT code (2 atoms): 18 s on 8 vCPUs (AMD EPYC).", "the guest's own crystal, relaxed in r²SCAN+rVV10, in our DFT code (2 atoms): 13 s on 8 vCPUs (AMD EPYC).", "the guest's own crystal, relaxed in PBEsol, in our DFT code (2 atoms): 9 s on 8 vCPUs (AMD EPYC)."]}